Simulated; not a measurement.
{"formula": "Ag2NpO2(PO4)2", "space_group": "C2/m", "property": "magnetic ground state among collinear orders", "method": {"name": "r²SCAN", "program": "dft", "known_error": "On compounds of Ce, Yb and the actinides in our tests, it told rightly whether a magnet has a net moment or is an antiferromagnet in 29 of 41, and gave moments to 30 of 43 that have no magnetic order."}, "notes": ["The moments are spins alone, and a site's is that within a sphere whose radius is about 0.4 of its atom's shortest bond.", "A label such as O1 counts that element's sites, in the structure's order.", "The values with spin–orbit coupling rest on a further run, with no atom moved and the spins started along c. All the others leave it out. A small change in an actinide's spin doesn't show that the coupling matters little.", "A partly filled 5f shell has several states in r²SCAN, and a calculation can end in one that is up to 0.1 eV per atom above the lowest, with another gap and another ranking of the magnetic orders.", "The moments on neptunium are the spins alone, without the orbital moment, which opposes the spin and is usually as large or larger. The real moments on neptunium, and their order, may be quite different, or they may vanish.", "r²SCAN puts the filled 5f levels of neptunium too high and the empty ones too low, so the real gap may be much wider than r²SCAN's, as it was by 1.5 to 2 eV in our tests of three dioxides.", "With spin–orbit coupling a gap in r²SCAN is usually too narrow, so it needn't be nearer the real one than the gap without."], "caution": "Some of these results are doubtful; see the notes after them.", "structure": {"cell": {"a": 14.153, "b": 6.015, "c": 5.067, "beta": 100.51}, "sites": [["Ag", "4e", 0.25, 0.25, 0], ["Np", "2c", 0, 0, 0.5], ["P", "4i", 0.3598, 0, 0.5681], ["O", "4i", 0.08, 0, 0.8115], ["O", "4i", 0.2687, 0, 0.7035], ["O", "4i", 0.3238, 0, 0.2576], ["O", "8j", 0.0844, 0.2871, 0.3552]], "relaxed_in": "r²SCAN", "starting_structure": "a guess, made by putting other elements into another crystal's structure, and relaxing or resizing it with learned potentials"}, "values": {"magnetic_order": "ferrimagnetic", "kind_of_order_is_decided_in_this_method": false, "net_moment_μB_per_formula_unit": 1.0, "magnetisation_T": 0.055, "site_moments_μB": {"Ag": 0.49, "Np": -0.79, "O1": 0.04, "O2": 0.19, "O3": 0.19, "O4": 0.04}, "with_spin_orbit": {"sizes_of_spin_moments_μB": {"Ag": 0.48, "Np": 0.73, "O": {"from": 0.03, "to": 0.18}}, "net_spin_moment_μB_per_formula_unit": 1.06}, "without_it_on_the_same_k_points": {"sizes_of_spin_moments_μB": {"Ag": 0.49, "Np": 0.79, "O": {"from": 0.04, "to": 0.19}}, "net_spin_moment_μB_per_formula_unit": 1.0}, "list_of_orders": [{"order": "the ground state's order (spins opposed in none of the Ag–Ag pairs at 3.01 Å, all of the Ag–Np pairs at 4.23 Å, all at 4.95 Å and none of the Ag–Ag pairs at 5.07 Å)", "energy_meV_per_magnetic_atom": -0.5}, {"order": "spins opposed in none of the Ag–Ag pairs at 3.01 Å, half of the Ag–Np pairs at 4.23 Å, half at 4.95 Å and none of the Ag–Ag pairs at 5.07 Å", "energy_meV_per_magnetic_atom": -0.3}, {"order": "parallel spins", "energy_meV_per_magnetic_atom": 0}, {"order": "spins opposed in all of the Ag–Ag pairs at 3.01 Å, half of the Ag–Np pairs at 4.23 Å, half at 4.95 Å and all of the Ag–Ag pairs at 5.07 Å", "energy_meV_per_magnetic_atom": 6.8}]}, "ground_state": {"method": "r²SCAN", "program": "dft", "energy_above_hull_meV_per_atom": 0}, "notes_on_the_results": {"notes": ["By their coarse meshes of k-points, the list's energies can be several meV off.", "The crystal's relaxation moved far from the starting structure.", "The magnetic order is undecided, since the lowest states are too close to rank with confidence. One of them has opposed spins and no net moment, and the values are for another. Spins are parallel out to 3.01 Å, and opposed in all of the Ag–Np pairs at 4.23 Å and in all at 4.95 Å.", "This is the lowest state found from 13 collinear starts. The list's distances and energies, per Ag or Np atom, are from rougher runs with fewer k-points, on the structure relaxed from parallel spins. With the full k-points, and relaxed only where that promised a gain, this state lies 0.5 meV per Ag or Np atom below parallel spins. Relaxing this order promised next to no gain, so its structure is the one to which the parallel start relaxed. The gap depends on the order: in r²SCAN and on the same k-points, another state, with opposed spins and no net moment, has a gap that is 0.09 eV wider. The list leaves out further states, from +1.3 up."]}}